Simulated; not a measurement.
{"formula": "CaYRh4Ge4", "space_group": "P4/mmm", "property": "electric field gradients and quadrupole couplings", "method": {"name": "r²SCAN", "program": "dft", "known_error": "In our tests on 74 crystals, 83 quadrupole couplings of various elements lay typically 10% from the measured ones, and within 25% four times in five, though small ones can be far off."}, "notes": ["The gradients are for atoms at rest. Vzz is the tensor's principal value of largest size. A coupling is the size of eQVzz/h, for the isotope's tabulated quadrupole moment Q (Stone, IAEA, INDC(NDS)-0833, 2021). A site's number counts its element's sites in the structure's order."], "caution": "Some of these results are doubtful; see the notes after them.", "values": {"sites": {"Ca": {"Vzz_1e21_V_per_m2": -1.82, "asymmetry": 0.0, "Vzz_axis": "along c", "isotope": "43Ca", "quadrupole_coupling_size_MHz": 1.8, "highest_NQR_line_MHz": 0.385}, "Y": {"Vzz_1e21_V_per_m2": -3.94, "asymmetry": 0.0}, "Rh": {"Vzz_1e21_V_per_m2": -1.33, "asymmetry": 0.34}, "Ge1": {"Vzz_1e21_V_per_m2": 4.12, "asymmetry": 0.0, "isotope": "73Ge", "quadrupole_coupling_size_MHz": 19.5, "highest_NQR_line_MHz": 3.25}, "Ge2": {"Vzz_1e21_V_per_m2": 3.75, "asymmetry": 0.0, "isotope": "73Ge", "quadrupole_coupling_size_MHz": 17.7, "highest_NQR_line_MHz": 2.96}}}, "structure": {"cell": {"a": 4.128, "c": 10.344}, "sites": [["Ca", "1a", 0, 0, 0], ["Y", "1d", 0.5, 0.5, 0.5], ["Rh", "4i", 0, 0.5, 0.2532], ["Ge", "2g", 0, 0, 0.3775], ["Ge", "2h", 0.5, 0.5, 0.1261]], "relaxed_in": "r²SCAN", "starting_structure": "a calculated one, made by putting other elements into a structure from the Materials Project or the Crystallography Open Database and relaxing it with the learned potential PET-OMat"}, "ground_state": {"method": "r²SCAN", "program": "dft", "energy_above_hull_meV_per_atom": 3, "magnetic_order": "none"}, "notes_on_the_results": {"notes": ["At Y, Rh, Ge1 and Ge2, a coarser mesh of k-points may change the gradient by up to a quarter, or by 0.04 × 10²¹ V/m² where it is small."]}, "run_times": {"this_property": ["r²SCAN single point with electric field gradients (10 atoms, 2,250 k-points): 16 s on 16 vCPUs (AMD EPYC).", "r²SCAN single point with electric field gradients (10 atoms, 1,024 k-points): 28 s on 4 vCPUs (AMD EPYC).", "Together these used 6.1 vCPU-minutes."]}}